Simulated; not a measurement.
{"formula": "Mn2(PO4)F", "space_group": "C2/c", "property": "infrared spectrum", "method": {"name": "r²SCAN+U (U = 1.7 eV on Mn), from the harmonic vibrations at Γ and the Born charges, with those charges from Berry phases, and with the electronic permittivity in HSE06", "program": "dft", "known_error": "In our tests of r²SCAN on 200 measured infrared and Raman lines of 41 crystals, half of the frequencies were within 1.6% and nine in ten within 7%, soft ones worst, but no intensity was compared with a measurement; none of those tests was on a magnet."}, "notes": ["In our tests HSE06's electronic permittivity was 5% below the measured one in MnO, and 7 to 25% below PBEsol+U's in four oxides.", "By symmetry, the optical modes are 24Ag + 24Bg, seen in Raman spectra alone; and 23Au + 22Bu, seen in infrared spectra alone.", "Only a few kinds of bond are examined in naming a mode's motion, so it may also stretch others.", "The lines are at their harmonic, transverse frequencies. Stability away from Γ wasn't calculated. Intensities are areas, averaged over directions and for a mole of the formula as it's written. A relative one has the largest as 100, and is null where symmetry forbids the line. Brackets give the direction of the field that is absorbed. Only the main shares of the kinetic energy are given.", "The remaining notes are on the crystal's structure and ground state.", "In our tests on oxides of divalent Mn or Ni, the gap in r²SCAN with a U was mostly too narrow, by up to 1.8 eV.", "r²SCAN+U can choose the wrong magnetic order, or give one to a crystal that really has none."], "caution": "Some of these results are doubtful; see the notes after them.", "values": {"infrared_active_lines": 45, "strongest_line_cm-1": 1009, "its_intensity_km_per_mol": 972, "total_intensity_km_per_mol": 4705, "highest_polar_longitudinal_frequency_cm-1": 1133, "lines": [{"frequency_cm-1": 40, "symmetry": "Bu (⊥ b)", "relative_intensity": 6, "raman_active": false, "kinetic_energy": "F 68%, Mn 25%", "motion": "stretches Mn–F"}, {"frequency_cm-1": 85, "symmetry": "Bg", "relative_intensity": null, "raman_active": true, "kinetic_energy": "Mn 58%, O 21%"}, {"frequency_cm-1": 86, "symmetry": "Ag", "relative_intensity": null, "raman_active": true, "kinetic_energy": "Mn 67%, O 15%"}, {"frequency_cm-1": 89, "symmetry": "Au (∥ b)", "relative_intensity": 0, "raman_active": false, "kinetic_energy": "Mn 72%, O 21%"}, {"frequency_cm-1": 93, "symmetry": "Bu (⊥ b)", "relative_intensity": 0, "raman_active": false, "kinetic_energy": "Mn 55%, O 34%"}, {"frequency_cm-1": 107, "symmetry": "Bu (⊥ b)", "relative_intensity": 0, "raman_active": false, "kinetic_energy": "Mn 72%"}, {"frequency_cm-1": 112, "symmetry": "Ag", "relative_intensity": null, "raman_active": true, "kinetic_energy": "Mn 59%, O 27%"}, {"frequency_cm-1": 115, "symmetry": "Au (∥ b)", "relative_intensity": 5, "raman_active": false, "kinetic_energy": "Mn 79%"}, {"frequency_cm-1": 117, "symmetry": "Bg", "relative_intensity": null, "raman_active": true, "kinetic_energy": "Mn 50%, O 38%"}, {"frequency_cm-1": 125, "symmetry": "Bg", "relative_intensity": null, "raman_active": true, "kinetic_energy": "Mn 63%, O 29%"}, {"frequency_cm-1": 136, "symmetry": "Au (∥ b)", "relative_intensity": 0, "raman_active": false, "kinetic_energy": "Mn 59%, O 25%"}, {"frequency_cm-1": 138, "symmetry": "Bu (⊥ b)", "relative_intensity": 5, "raman_active": false, "kinetic_energy": "O 62%, Mn 28%"}, {"frequency_cm-1": 139, "symmetry": "Ag", "relative_intensity": null, "raman_active": true, "kinetic_energy": "O 45%, Mn 40%"}, {"frequency_cm-1": 139, "symmetry": "Bg", "relative_intensity": null, "raman_active": true, "kinetic_energy": "Mn 42%, O 34%"}, {"frequency_cm-1": 147, "symmetry": "Bg", "relative_intensity": null, "raman_active": true, "kinetic_energy": "Mn 62%, O 27%"}, {"frequency_cm-1": 148, "symmetry": "Bu (⊥ b)", "relative_intensity": 0, "raman_active": false, "kinetic_energy": "Mn 55%, O 27%"}, {"frequency_cm-1": 148, "symmetry": "Ag", "relative_intensity": null, "raman_active": true, "kinetic_energy": "Mn 58%, O 27%"}, {"frequency_cm-1": 155, "symmetry": "Au (∥ b)", "relative_intensity": 7, "raman_active": false, "kinetic_energy": "O 48%, Mn 23%, F 23%"}, {"frequency_cm-1": 156, "symmetry": "Ag", "relative_intensity": null, "raman_active": true, "kinetic_energy": "Mn 61%, O 27%"}, {"frequency_cm-1": 170, "symmetry": "Bg", "relative_intensity": null, "raman_active": true, "kinetic_energy": "O 48%, Mn 32%"}, {"frequency_cm-1": 173, "symmetry": "Bu (⊥ b)", "relative_intensity": 15, "raman_active": false, "kinetic_energy": "Mn 43%, O 39%"}, {"frequency_cm-1": 173, "symmetry": "Ag", "relative_intensity": null, "raman_active": true, "kinetic_energy": "F 51%, Mn 28%, O 20%"}, {"frequency_cm-1": 178, "symmetry": "Au (∥ b)", "relative_intensity": 1, "raman_active": false, "kinetic_energy": "O 40%, Mn 39%"}, {"frequency_cm-1": 182, "symmetry": "Au (∥ b)", "relative_intensity": 1, "raman_active": false, "kinetic_energy": "O 47%, Mn 22%, F 19%"}, {"frequency_cm-1": 183, "symmetry": "Bg", "relative_intensity": null, "raman_active": true, "kinetic_energy": "Mn 44%, O 31%, F 18%"}, {"frequency_cm-1": 188, "symmetry": "Ag", "relative_intensity": null, "raman_active": true, "kinetic_energy": "O 64%, Mn 26%", "motion": "turns PO₄ groups"}, {"frequency_cm-1": 191, "symmetry": "Bg", "relative_intensity": null, "raman_active": true, "kinetic_energy": "F 73%, Mn 17%", "motion": "stretches Mn–F"}, {"frequency_cm-1": 195, "symmetry": "Au (∥ b)", "relative_intensity": 0, "raman_active": false, "kinetic_energy": "O 45%, F 39%"}, {"frequency_cm-1": 195, "symmetry": "Ag", "relative_intensity": null, "raman_active": true, "kinetic_energy": "Mn 59%, O 31%"}, {"frequency_cm-1": 195, "symmetry": "Bu (⊥ b)", "relative_intensity": 3, "raman_active": false, "kinetic_energy": "O 43%, F 36%, Mn 18%"}, {"frequency_cm-1": 202, "symmetry": "Au (∥ b)", "relative_intensity": 0, "raman_active": false, "kinetic_energy": "Mn 43%, F 26%, O 20%"}, {"frequency_cm-1": 210, "symmetry": "Ag", "relative_intensity": null, "raman_active": true, "kinetic_energy": "F 57%, Mn 21%, O 18%"}, {"frequency_cm-1": 210, "symmetry": "Bg", "relative_intensity": null, "raman_active": true, "kinetic_energy": "O 50%, Mn 43%"}, {"frequency_cm-1": 219, "symmetry": "Au (∥ b)", "relative_intensity": 0, "raman_active": false, "kinetic_energy": "O 46%, F 32%, Mn 19%"}, {"frequency_cm-1": 219, "symmetry": "Bg", "relative_intensity": null, "raman_active": true, "kinetic_energy": "F 40%, O 32%, Mn 25%"}, {"frequency_cm-1": 231, "symmetry": "Bu (⊥ b)", "relative_intensity": 16, "raman_active": false, "kinetic_energy": "O 43%, Mn 28%, F 22%"}, {"frequency_cm-1": 237, "symmetry": "Ag", "relative_intensity": null, "raman_active": true, "kinetic_energy": "O 60%, Mn 20%"}, {"frequency_cm-1": 240, "symmetry": "Au (∥ b)", "relative_intensity": 3, "raman_active": false, "kinetic_energy": "Mn 65%, O 22%"}, {"frequency_cm-1": 242, "symmetry": "Bu (⊥ b)", "relative_intensity": 2, "raman_active": false, "kinetic_energy": "Mn 72%, O 25%"}, {"frequency_cm-1": 251, "symmetry": "Ag", "relative_intensity": null, "raman_active": true, "kinetic_energy": "Mn 55%, F 30%"}, {"frequency_cm-1": 252, "symmetry": "Bg", "relative_intensity": null, "raman_active": true, "kinetic_energy": "Mn 44%, O 38%"}, {"frequency_cm-1": 261, "symmetry": "Bu (⊥ b)", "relative_intensity": 16, "raman_active": false, "kinetic_energy": "O 44%, Mn 27%, F 19%", "motion": "stretches Mn–O"}, {"frequency_cm-1": 270, "symmetry": "Bg", "relative_intensity": null, "raman_active": true, "kinetic_energy": "Mn 47%, O 43%", "motion": "stretches Mn–O"}, {"frequency_cm-1": 276, "symmetry": "Ag", "relative_intensity": null, "raman_active": true, "kinetic_energy": "Mn 42%, O 40%", "motion": "stretches Mn–O"}, {"frequency_cm-1": 280, "symmetry": "Au (∥ b)", "relative_intensity": 15, "raman_active": false, "kinetic_energy": "Mn 49%, O 25%, F 16%"}, {"frequency_cm-1": 291, "symmetry": "Bg", "relative_intensity": null, "raman_active": true, "kinetic_energy": "O 41%, Mn 29%, P 22%"}, {"frequency_cm-1": 305, "symmetry": "Au (∥ b)", "relative_intensity": 8, "raman_active": false, "kinetic_energy": "O 68%, Mn 19%", "motion": "stretches Mn–O"}, {"frequency_cm-1": 308, "symmetry": "Bu (⊥ b)", "relative_intensity": 12, "raman_active": false, "kinetic_energy": "O 59%, Mn 27%", "motion": "stretches Mn–O"}, {"frequency_cm-1": 319, "symmetry": "Ag", "relative_intensity": null, "raman_active": true, "kinetic_energy": "O 57%, Mn 30%", "motion": "stretches Mn–O"}, {"frequency_cm-1": 324, "symmetry": "Au (∥ b)", "relative_intensity": 5, "raman_active": false, "kinetic_energy": "O 64%, Mn 26%", "motion": "stretches Mn–O"}, {"frequency_cm-1": 325, "symmetry": "Bu (⊥ b)", "relative_intensity": 6, "raman_active": false, "kinetic_energy": "O 57%, Mn 34%", "motion": "stretches Mn–O"}, {"frequency_cm-1": 340, "symmetry": "Ag", "relative_intensity": null, "raman_active": true, "kinetic_energy": "O 67%, Mn 20%", "motion": "stretches Mn–O"}, {"frequency_cm-1": 346, "symmetry": "Bg", "relative_intensity": null, "raman_active": true, "kinetic_energy": "O 57%, Mn 25%", "motion": "stretches Mn–O"}, {"frequency_cm-1": 365, "symmetry": "Bu (⊥ b)", "relative_intensity": 18, "raman_active": false, "kinetic_energy": "F 77%", "motion": "stretches Mn–F"}, {"frequency_cm-1": 383, "symmetry": "Bg", "relative_intensity": null, "raman_active": true, "kinetic_energy": "F 82%", "motion": "stretches Mn–F"}, {"frequency_cm-1": 396, "symmetry": "Au (∥ b)", "relative_intensity": 1, "raman_active": false, "kinetic_energy": "F 75%", "motion": "stretches Mn–F"}, {"frequency_cm-1": 400, "symmetry": "Ag", "relative_intensity": null, "raman_active": true, "kinetic_energy": "F 92%", "motion": "stretches Mn–F"}, {"frequency_cm-1": 413, "symmetry": "Bg", "relative_intensity": null, "raman_active": true, "kinetic_energy": "O 96%", "motion": "bends PO₄ groups"}, {"frequency_cm-1": 419, "symmetry": "Au (∥ b)", "relative_intensity": 0, "raman_active": false, "kinetic_energy": "O 84%", "motion": "bends PO₄ groups"}, {"frequency_cm-1": 420, "symmetry": "Ag", "relative_intensity": null, "raman_active": true, "kinetic_energy": "O 93%", "motion": "bends PO₄ groups"}, {"frequency_cm-1": 428, "symmetry": "Bu (⊥ b)", "relative_intensity": 5, "raman_active": false, "kinetic_energy": "O 85%", "motion": "bends PO₄ groups"}, {"frequency_cm-1": 446, "symmetry": "Ag", "relative_intensity": null, "raman_active": true, "kinetic_energy": "O 96%", "motion": "bends PO₄ groups"}, {"frequency_cm-1": 461, "symmetry": "Bg", "relative_intensity": null, "raman_active": true, "kinetic_energy": "O 97%", "motion": "bends PO₄ groups"}, {"frequency_cm-1": 476, "symmetry": "Au (∥ b)", "relative_intensity": 0, "raman_active": false, "kinetic_energy": "O 93%", "motion": "bends PO₄ groups"}, {"frequency_cm-1": 494, "symmetry": "Bu (⊥ b)", "relative_intensity": 0, "raman_active": false, "kinetic_energy": "O 96%", "motion": "bends PO₄ groups"}, {"frequency_cm-1": 559, "symmetry": "Bu (⊥ b)", "relative_intensity": 12, "raman_active": false, "kinetic_energy": "O 70%, P 28%", "motion": "bends PO₄ groups"}, {"frequency_cm-1": 562, "symmetry": "Bg", "relative_intensity": null, "raman_active": true, "kinetic_energy": "O 68%, P 30%", "motion": "bends PO₄ groups"}, {"frequency_cm-1": 566, "symmetry": "Ag", "relative_intensity": null, "raman_active": true, "kinetic_energy": "O 73%, P 25%", "motion": "bends PO₄ groups"}, {"frequency_cm-1": 571, "symmetry": "Au (∥ b)", "relative_intensity": 8, "raman_active": false, "kinetic_energy": "O 76%, P 21%", "motion": "bends PO₄ groups"}, {"frequency_cm-1": 577, "symmetry": "Bu (⊥ b)", "relative_intensity": 18, "raman_active": false, "kinetic_energy": "O 75%, P 24%", "motion": "bends PO₄ groups"}, {"frequency_cm-1": 584, "symmetry": "Bg", "relative_intensity": null, "raman_active": true, "kinetic_energy": "O 76%, P 22%", "motion": "bends PO₄ groups"}, {"frequency_cm-1": 587, "symmetry": "Au (∥ b)", "relative_intensity": 4, "raman_active": false, "kinetic_energy": "O 75%, P 22%", "motion": "bends PO₄ groups"}, {"frequency_cm-1": 587, "symmetry": "Ag", "relative_intensity": null, "raman_active": true, "kinetic_energy": "O 74%, P 24%", "motion": "bends PO₄ groups"}, {"frequency_cm-1": 594, "symmetry": "Bu (⊥ b)", "relative_intensity": 1, "raman_active": false, "kinetic_energy": "O 80%, P 18%", "motion": "bends PO₄ groups"}, {"frequency_cm-1": 602, "symmetry": "Ag", "relative_intensity": null, "raman_active": true, "kinetic_energy": "O 76%, P 23%", "motion": "bends PO₄ groups"}, {"frequency_cm-1": 608, "symmetry": "Au (∥ b)", "relative_intensity": 5, "raman_active": false, "kinetic_energy": "O 79%, P 18%", "motion": "bends PO₄ groups"}, {"frequency_cm-1": 614, "symmetry": "Bg", "relative_intensity": null, "raman_active": true, "kinetic_energy": "O 81%, P 17%", "motion": "bends PO₄ groups"}, {"frequency_cm-1": 957, "symmetry": "Bu (⊥ b)", "relative_intensity": 0, "raman_active": false, "kinetic_energy": "O 99%", "motion": "stretches P–O symmetrically"}, {"frequency_cm-1": 961, "symmetry": "Au (∥ b)", "relative_intensity": 1, "raman_active": false, "kinetic_energy": "O 99%", "motion": "stretches P–O symmetrically"}, {"frequency_cm-1": 968, "symmetry": "Bg", "relative_intensity": null, "raman_active": true, "kinetic_energy": "O 99%", "motion": "stretches P–O symmetrically"}, {"frequency_cm-1": 970, "symmetry": "Ag", "relative_intensity": null, "raman_active": true, "kinetic_energy": "O 99%", "motion": "stretches P–O symmetrically"}, {"frequency_cm-1": 1008, "symmetry": "Au (∥ b)", "relative_intensity": 27, "raman_active": false, "kinetic_energy": "O 59%, P 41%", "motion": "stretches P–O antisymmetrically"}, {"frequency_cm-1": 1009, "symmetry": "Bu (⊥ b)", "relative_intensity": 100, "raman_active": false, "kinetic_energy": "O 57%, P 43%", "motion": "stretches P–O antisymmetrically"}, {"frequency_cm-1": 1014, "symmetry": "Bu (⊥ b)", "relative_intensity": 0, "raman_active": false, "kinetic_energy": "O 58%, P 41%", "motion": "stretches P–O antisymmetrically"}, {"frequency_cm-1": 1016, "symmetry": "Bg", "relative_intensity": null, "raman_active": true, "kinetic_energy": "O 61%, P 39%", "motion": "stretches P–O antisymmetrically"}, {"frequency_cm-1": 1020, "symmetry": "Au (∥ b)", "relative_intensity": 60, "raman_active": false, "kinetic_energy": "O 56%, P 44%", "motion": "stretches P–O antisymmetrically"}, {"frequency_cm-1": 1025, "symmetry": "Ag", "relative_intensity": null, "raman_active": true, "kinetic_energy": "O 58%, P 42%", "motion": "stretches P–O antisymmetrically"}, {"frequency_cm-1": 1035, "symmetry": "Ag", "relative_intensity": null, "raman_active": true, "kinetic_energy": "O 59%, P 40%", "motion": "stretches P–O antisymmetrically"}, {"frequency_cm-1": 1045, "symmetry": "Au (∥ b)", "relative_intensity": 5, "raman_active": false, "kinetic_energy": "O 57%, P 42%", "motion": "stretches P–O antisymmetrically"}, {"frequency_cm-1": 1047, "symmetry": "Bu (⊥ b)", "relative_intensity": 91, "raman_active": false, "kinetic_energy": "O 59%, P 40%", "motion": "stretches P–O antisymmetrically"}, {"frequency_cm-1": 1064, "symmetry": "Ag", "relative_intensity": null, "raman_active": true, "kinetic_energy": "O 60%, P 40%", "motion": "stretches P–O antisymmetrically"}, {"frequency_cm-1": 1071, "symmetry": "Bg", "relative_intensity": null, "raman_active": true, "kinetic_energy": "O 59%, P 40%", "motion": "stretches P–O antisymmetrically"}, {"frequency_cm-1": 1114, "symmetry": "Bg", "relative_intensity": null, "raman_active": true, "kinetic_energy": "O 58%, P 41%", "motion": "stretches P–O antisymmetrically"}]}, "structure": {"cell": {"a": 13.455, "b": 6.519, "c": 10.133, "beta": 120.19}, "sites": [["Mn", "8f", 0.0554, 0.2345, 0.4951], ["Mn", "8f", 0.1555, 0.3964, 0.8507], ["P", "8f", 0.1757, 0.0935, 0.3064], ["O", "8f", 0.0839, 0.0356, 0.1422], ["O", "8f", 0.1325, 0.2814, 0.3559], ["O", "8f", 0.1936, 0.0829, 0.9174], ["O", "8f", 0.2105, 0.3554, 0.6879], ["F", "8f", 0.0137, 0.4059, 0.8916]], "relaxed_in": "r²SCAN+U (U = 1.7 eV on Mn)", "starting_structure": "a measured one from the Crystallography Open Database"}, "ground_state": {"method": "r²SCAN+U", "program": "dft", "energy_above_hull_meV_per_atom": 0, "magnetic_order": "ferrimagnetic"}, "notes_on_the_results": {"notes": ["The second strongest line, at 1047 cm⁻¹, is 91% as strong as the strongest, so a small error could make them change places.", "The Born charges, as means over directions and each element's atoms, are 2.43 for Mn, 3.55 for P, −1.78 for O and −1.29 for F. A line's dipole needn't follow from the mean Born charges, since their principal values run from −2.70 to −1.02 for O and from −1.68 to −1.05 for F.", "The remaining notes are on the crystal's structure and ground state.", "Its opposed Mn moments are equal, as in an antiferromagnet, and it counts as ferrimagnetic only because no symmetry relates their sites."]}, "run_times": {"this_property": ["r²SCAN+U finite-difference Γ-point phonons with their ground state (32 atoms, 30 k-points, spin-polarised): 38 min on 16 vCPUs (AMD EPYC).", "r²SCAN+U single point with Berry-phase polarisation, 49 runs (32 atoms, 4×4×4 k-mesh, spin-polarised): 2.2 to 5.2 min each on 16 vCPUs (AMD EPYC), summing to 2.9 h.", "HSE06 single point (32 atoms, 12 k-points, spin-polarised): 53 s on 16 vCPUs (AMD EPYC).", "HSE06 DFPT permittivity and Born charges with their ground state (32 atoms, 12 k-points, spin-polarised): 16 min on 32 vCPUs (AMD EPYC).", "Together these used 66 vCPU-hours."]}}